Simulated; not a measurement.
{"formula": "YPdSi3", "space_group": "I4mm", "property": "optical response and colour of a metal", "method": {"name": "r²SCAN", "program": "dft", "known_error": "In our tests on 21 metals, its reflectance near 633 nm missed the measured one by 4 percentage points in the median, but by 19 to 28 in copper, TiN and AuAl₂, and in an earlier test by 38 in VN."}, "notes": ["The spectrum is that of independent particles, without local fields or spin–orbit coupling. The free electrons' damping isn't calculated, but taken as 0.1 eV. The transitions between bands are smeared by 0.1 eV, and their lifetimes, which would smooth peaks and dips, are left out.", "A reflectance is a flat surface's at normal incidence, and the colour is that of its mirror reflection in daylight. They and ε are means over polarisations. The film is free-standing and has that mean ε, and the sunlight is AM1.5G. The sphere is far smaller than the wavelength, and a value for a range is a mean over photon energy. The dip is the lowest clear local minimum from 390 to 750 nm, and its place is only rough.", "The lowest plasmon is taken as the first energy at which ε₁ rises through zero with an ε₂ under 2, or under 5 if that zero is sharp. The strongest peak of energy loss can lie far higher. Over 8 eV ε₁ often grazes zero, so the plasmon can be many eV wide, and another zero could have counted. Its energy hasn't been tested against measurement."], "caution": "The crystal's structure or ground state is in some doubt; see the notes after the results.", "values": {"unscreened_plasma_energy_of_free_electrons_eV": 5.29, "least_unscreened_plasma_energy_over_polarisations_eV": 3.5, "polarisation_of_plasmon_and_onset": "across c", "lowest_plasmon_eV": 16.73, "interband_onset_eV": null, "reflectance_percent": {"450 nm": 58, "550 nm": 56, "633 nm": 56, "650 nm": 57}, "permittivity_at_633_nm": {"ε1": 0.76, "ε2": 23}, "dip_in_reflectance": {"wavelength_nm": 610, "reflectance_percent": 56}, "interband_ε2": {"0.5 eV": 59, "0.75 eV": 33, "1 eV": 29, "1.25 eV": 31, "1.5 eV": 30, "2 eV": 23, "3 eV": 19, "5 eV": 7.2}, "colour_CIELAB": {"L*": 80, "a*": 0, "b*": -1, "C*": 1}, "sunlight_absorbed_by_an_opaque_piece_percent": 39, "daylight_through_a_10_nm_film_percent": 18, "width_of_hyperbolic_range_eV": 0.0, "absorption_of_a_small_sphere_in_water_um2_per_um3": {"400 to 700 nm": 11, "700 to 1350 nm": 4.5}, "mean_interband_ε2_from_800_to_2500_nm": 33}, "structure": {"cell": {"a": 4.244, "c": 9.566}, "sites": [["Y", "2a", 0, 0, 0], ["Pd", "2a", 0, 0, 0.3557], ["Si", "2a", 0, 0, 0.6018], ["Si", "4b", 0, 0.5, 0.2368]], "relaxed_in": "r²SCAN", "starting_structure": "a calculated one from the Alexandria database"}, "ground_state": {"method": "r²SCAN", "program": "dft", "energy_above_hull_meV_per_atom": 106, "magnetic_order": "none"}, "notes_on_the_results": {"notes": ["The free electrons' plasma energy is 5.29 eV (6.0 across c and 3.5 along c). The plasmon is given for light polarised across c, where the crystal conducts best. With the transitions between bands, the lowest plasmon lies at 16.73 eV, where that polarisation's ε₁ rises through zero and ε₂, with the free electrons' part, is 0.43.", "Up to 8 eV, the mean ε₂ of the transitions between bands has a local peak of 63 at 0.4 eV. For light polarised across c, the ε₂ of the transitions between bands is already over 1 at 0.3 eV, the lowest energy that is looked at, so no onset is given. A clear window, in which it stays under 1 just above the plasmon, is looked for only where the plasmon lies under 5 eV.", "At 633 nm, by axis, ε is −3.5 + 24i across c and 9.2 + 21i along c. Depending on the polarisation, it reflects 60% across c and 50% along c, a contrast of 10 points.", "The absorption of a small sphere of it in water has no strong, clear peak between 0.5 and 5 eV, but rises to 75 μm² per μm³ by 5 eV. The sphere's plasmon needs ε₁ near −3.5 and a small ε₂.", "From 0.77 eV to 3.44 eV, ε₁ is negative for one polarisation and positive for another. But to count as hyperbolic it has to be larger in size than ε₂ in both, and no such range is 0.05 eV wide. Within that stretch it comes nearest at 1.02 eV, where ε is −12 + 35i across c and 8.0 + 24i along c.", "The remaining notes are on the crystal's structure and ground state.", "Another structure of this formula, one built by analogy in space group Cmmm, lies 50 meV per atom below the crystal."]}, "run_times": {"this_property": ["r²SCAN single point with independent-particle optics (5 atoms, 800 k-points, 400-point k-mesh for the optics, 59 bands, k·p interpolation between the k-points): 25 s on 4 vCPUs (Intel Xeon)."]}}